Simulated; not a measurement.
{"material": "Sn(100) on Sr-ended SrVO₃(001) (cubic perovskite structure)", "family": "metal films on metallic oxides", "design": {"metal": "Sn(100)", "substrate": "SrVO3(001):Sr"}, "interface": "Sn(100) on Sr-ended SrVO₃(001) (cubic perovskite structure)", "metal_structure": "β-tin", "model": "A clean film on a clean face, at 0 K. It is strained to a common cell with at least six of its atoms to a layer, and never to a smaller one or a multiple of that, even where the two lattices match, so it usually meets the face at many different sites. The work of adhesion is the work to part them, or twice the metal's surface energy if that is less. The contact angle follows from it by the Young–Dupré equation.", "method": "r²SCAN+rVV10 with PAW at 450 eV, in the DFT code. The learned potential PET-MAD searched for the face's reconstruction and the film's placing, and DFT relaxed the lowest that it found, with the ceramic's lower half held and the film's outer layers rigid. There is no dipole correction. Each material's crystal and surface energy, and an insulator's band edges, were calculated once beforehand, and aren't among this design's timed runs.", "check_against_measurements": {"summary": "No measurement of wetting was found for these crystals, so the values are unchecked. On insulating oxides and halides, the same method's changes were 0.73 J/m² off, against 0.84 for predicting none.", "properties": {}}, "warnings": ["This face's ending names its highest atoms, or an ionic crystal's highest cation, which needn't make up its whole outer plane."], "caution": "Some of these results are doubtful; see the notes after them.", "work_of_adhesion_J_per_m2": 0.75, "work_to_part_J_per_m2": 0.75, "work_to_part_before_sides_relax_J_per_m2": 0.95, "work_to_part_by_PET_MAD_J_per_m2": 0.45, "given_back_as_sides_relax_J_per_m2": {"film": 0.06, "ceramic": 0.13}, "contact_angle_degrees": 75, "metal_surface_energy_J_per_m2": 0.59, "ceramic_surface_energy_mean_of_both_faces_J_per_m2": 1.51, "first_layer_above_highest_ceramic_atom_angstrom": 2.99, "first_layer_to_nearest_ceramic_atom": {"Sn–Sr": {"least_angstrom": 3.45, "mean_angstrom": 3.63, "film_atoms": 8, "film_atoms_near_the_least": 7, "near_means_within_angstrom": 0.35}, "Sn–O": {"least_angstrom": 2.17, "mean_angstrom": 3.54, "film_atoms": 8, "film_atoms_near_the_least": 1, "near_means_within_angstrom": 0.35}, "Sn–V": {"least_angstrom": 4.28, "mean_angstrom": 5.28, "film_atoms": 8, "film_atoms_near_the_least": 1, "near_means_within_angstrom": 0.35}}, "in_the_top_angstrom_of_a_cell_of_the_bare_face": "1 O and 1 Sr", "area_angstrom2": 72.9, "film_principal_strains": [0.0289, -0.0433], "angle_as_laid_between_film_shortest_in_plane_bond_and_face_shortest_repeat_degrees": 4.4, "k_mesh": [3, 3, 1], "crystals": ["SrVO₃ is indexed in Pm-3m, with a = 3.818 Å, as DFT relaxed it. It started from the Crystallography Open Database's entry 1512117, which PET-MAD relaxed first."], "structure_relaxed_by_PET_MAD": {"cell_angstrom": [[3.818, 7.636, 0.0], [-7.636, 3.818, 0.0], [0.0, 0.0, 32.669]], "elements": ["Sr", "Sr", "Sr", "Sr", "Sr", "O", "O", "O", "O", "O", "V", "V", "V", "V", "V", "O", "O", "O", "O", "O", "O", "O", "O", "O", "O", "Sr", "Sr", "Sr", "Sr", "Sr", "O", "O", "O", "O", "O", "V", "V", "V", "V", "V", "O", "O", "O", "O", "O", "O", "O", "O", "O", "O", "Sr", "Sr", "Sr", "Sr", "Sr", "O", "O", "O", "O", "O", "V", "V", "V", "V", "V", "O", "O", "O", "O", "O", "O", "O", "O", "O", "O", "Sn", "Sn", "Sn", "Sn", "Sn", "Sn", "Sn", "Sn", "Sn", "Sn", "Sn", "Sn", "Sn", "Sn", "Sn", "Sn", "Sn", "Sn", "Sn", "Sn", "Sn", "Sn", "Sn", "Sn", "Sn", "Sn", "Sn", "Sn", "Sn", "Sn", "Sn", "Sn"], "positions_angstrom": [[-3.821, 3.823, 15.018], [-3.796, 7.637, 15.001], [-3.818, 11.478, 15.011], [-0.017, 3.797, 15.005], [-0.028, 7.64, 14.998], [-1.913, 1.934, 15.002], [-1.929, 5.716, 14.999], [-1.892, 9.556, 15.0], [-5.723, 5.706, 15.002], [1.9, 5.728, 15.303], [-1.92, 1.906, 13.188], [-1.909, 5.722, 13.186], [-1.917, 9.556, 13.189], [-5.726, 5.734, 13.19], [1.904, 5.728, 13.085], [-0.002, 9.544, 13.134], [-3.818, 5.73, 13.133], [-3.84, 9.549, 13.188], [-0.002, 1.91, 13.142], [0.016, 5.726, 13.185], [-1.911, 3.817, 13.13], [-1.911, 7.637, 13.144], [-5.73, 3.821, 13.131], [-5.728, 7.656, 13.189], [1.904, 7.618, 13.19], [-3.821, 3.819, 11.209], [-3.801, 7.617, 11.201], [0.016, 0.02, 11.202], [-0.02, 3.8, 11.201], [-0.021, 7.655, 11.201], [-1.908, 1.894, 11.234], [-1.896, 5.73, 11.233], [-1.925, 9.543, 11.235], [-5.73, 5.742, 11.234], [1.908, 5.728, 11.258], [-1.909, 1.909, 9.314], [-1.909, 5.727, 9.314], [-1.909, 9.545, 9.314], [-5.727, 5.727, 9.314], [1.909, 5.727, 9.314], [-3.818, 1.909, 9.314], [-3.818, 5.727, 9.314], [-3.818, 9.545, 9.314], [0.0, 1.909, 9.314], [0.0, 5.727, 9.314], [-1.909, 3.818, 9.314], [-1.909, 7.636, 9.314], [-5.727, 3.818, 9.314], [1.909, 3.818, 9.314], [1.909, 7.636, 9.314], [-3.815, 3.817, 7.322], [-3.815, 7.635, 7.322], [-7.633, 3.817, 7.322], [0.003, 3.817, 7.322], [0.003, 7.635, 7.322], [-1.907, 1.906, 7.396], [-1.907, 5.724, 7.396], [-1.907, 9.542, 7.396], [-5.725, 5.724, 7.396], [1.91, 5.724, 7.396], [-1.907, 1.912, 5.61], [-1.907, 5.73, 5.61], [-1.907, 9.548, 5.61], [-5.725, 5.73, 5.61], [1.911, 5.73, 5.61], [-3.812, 1.912, 5.5], [-3.812, 5.73, 5.5], [-3.812, 9.548, 5.5], [0.006, 1.912, 5.5], [0.006, 5.73, 5.5], [-1.897, 3.811, 5.5], [-1.897, 7.629, 5.5], [-5.715, 3.811, 5.5], [-5.715, 7.629, 5.5], [1.92, 7.629, 5.5], [3.792, 9.534, 18.418], [0.932, 8.601, 18.368], [-0.987, 14.267, 18.337], [1.881, 15.254, 18.398], [2.896, 12.438, 18.456], [-0.125, 11.406, 18.566], [5.675, 13.336, 17.474], [-3.069, 10.399, 18.434], [4.293, 12.879, 21.138], [1.415, 11.931, 21.286], [3.3, 6.197, 21.132], [-1.464, 10.964, 21.298], [4.845, 9.882, 21.253], [1.981, 8.921, 21.21], [0.06, 14.677, 21.168], [2.937, 15.612, 21.238], [3.887, 9.57, 24.235], [1.024, 8.616, 24.235], [-0.885, 14.342, 24.235], [1.978, 15.297, 24.235], [2.217, 12.195, 24.235], [-0.647, 11.24, 24.235], [5.08, 13.15, 24.235], [-3.51, 10.286, 24.235], [4.364, 12.911, 27.169], [1.501, 11.956, 27.169], [3.41, 6.23, 27.169], [-1.362, 11.002, 27.169], [4.603, 9.809, 27.169], [1.74, 8.854, 27.169], [-0.169, 14.581, 27.169], [2.694, 15.536, 27.169]]}, "structure_relaxed_by_DFT": {"cell_angstrom": [[3.818, 7.636, 0.0], [-7.636, 3.818, 0.0], [0.0, 0.0, 32.669]], "elements": ["Sr", "Sr", "Sr", "Sr", "Sr", "O", "O", "O", "O", "O", "V", "V", "V", "V", "V", "O", "O", "O", "O", "O", "O", "O", "O", "O", "O", "Sr", "Sr", "Sr", "Sr", "Sr", "O", "O", "O", "O", "O", "V", "V", "V", "V", "V", "O", "O", "O", "O", "O", "O", "O", "O", "O", "O", "Sr", "Sr", "Sr", "Sr", "Sr", "O", "O", "O", "O", "O", "V", "V", "V", "V", "V", "O", "O", "O", "O", "O", "O", "O", "O", "O", "O", "Sn", "Sn", "Sn", "Sn", "Sn", "Sn", "Sn", "Sn", "Sn", "Sn", "Sn", "Sn", "Sn", "Sn", "Sn", "Sn", "Sn", "Sn", "Sn", "Sn", "Sn", "Sn", "Sn", "Sn", "Sn", "Sn", "Sn", "Sn", "Sn", "Sn", "Sn", "Sn"], "positions_angstrom": [[-3.81, 3.826, 14.973], [-3.774, 7.635, 14.935], [-3.799, 11.484, 14.968], [-0.0, 3.798, 14.964], [-0.02, 7.643, 14.96], [-1.901, 1.958, 14.982], [-1.923, 5.716, 14.982], [-1.876, 9.56, 14.982], [-5.727, 5.691, 14.98], [1.915, 5.722, 15.205], [-1.911, 1.91, 13.162], [-1.898, 5.717, 13.162], [-1.9, 9.559, 13.162], [-5.715, 5.73, 13.163], [1.916, 5.73, 13.085], [0.008, 9.547, 13.113], [-3.814, 5.73, 13.114], [-3.826, 9.553, 13.158], [0.004, 1.911, 13.119], [0.022, 5.725, 13.159], [-1.901, 3.824, 13.104], [-1.899, 7.638, 13.123], [-5.721, 3.818, 13.106], [-5.718, 7.652, 13.16], [1.912, 7.624, 13.168], [-3.814, 3.82, 11.195], [-3.8, 7.624, 11.192], [0.016, 0.015, 11.194], [-0.009, 3.804, 11.193], [-0.011, 7.65, 11.193], [-1.905, 1.896, 11.223], [-1.894, 5.732, 11.223], [-1.916, 9.543, 11.224], [-5.725, 5.74, 11.223], [1.912, 5.73, 11.243], [-1.909, 1.909, 9.314], [-1.909, 5.727, 9.314], [-1.909, 9.545, 9.314], [-5.727, 5.727, 9.314], [1.909, 5.727, 9.314], [-3.818, 1.909, 9.314], [-3.818, 5.727, 9.314], [-3.818, 9.545, 9.314], [0.0, 1.909, 9.314], [0.0, 5.727, 9.314], [-1.909, 3.818, 9.314], [-1.909, 7.636, 9.314], [-5.727, 3.818, 9.314], [1.909, 3.818, 9.314], [1.909, 7.636, 9.314], [-3.815, 3.817, 7.322], [-3.815, 7.635, 7.322], [-7.633, 3.817, 7.322], [0.003, 3.817, 7.322], [0.003, 7.635, 7.322], [-1.907, 1.906, 7.396], [-1.907, 5.724, 7.396], [-1.907, 9.542, 7.396], [-5.725, 5.724, 7.396], [1.91, 5.724, 7.396], [-1.907, 1.912, 5.61], [-1.907, 5.73, 5.61], [-1.907, 9.548, 5.61], [-5.725, 5.73, 5.61], [1.911, 5.73, 5.61], [-3.812, 1.912, 5.5], [-3.812, 5.73, 5.5], [-3.812, 9.548, 5.5], [0.006, 1.912, 5.5], [0.006, 5.73, 5.5], [-1.897, 3.811, 5.5], [-1.897, 7.629, 5.5], [-5.715, 3.811, 5.5], [-5.715, 7.629, 5.5], [1.92, 7.629, 5.5], [4.063, 9.614, 18.301], [1.204, 8.7, 18.129], [-0.737, 14.318, 18.158], [2.126, 15.367, 18.286], [3.115, 12.528, 18.369], [0.094, 11.463, 18.527], [5.807, 13.375, 17.368], [-2.946, 10.446, 18.387], [4.094, 12.81, 21.141], [1.208, 11.842, 21.275], [3.128, 6.122, 20.987], [-1.662, 10.895, 21.225], [4.538, 9.779, 21.187], [1.682, 8.778, 21.045], [-0.241, 14.582, 21.042], [2.632, 15.512, 21.181], [3.861, 9.553, 24.078], [0.998, 8.598, 24.078], [-0.911, 14.325, 24.078], [1.952, 15.28, 24.078], [2.191, 12.178, 24.078], [-0.673, 11.223, 24.078], [5.054, 13.132, 24.078], [-3.536, 10.269, 24.078], [4.338, 12.894, 27.012], [1.475, 11.939, 27.012], [3.384, 6.212, 27.012], [-1.389, 10.985, 27.012], [4.577, 9.792, 27.012], [1.713, 8.837, 27.012], [-0.196, 14.564, 27.012], [2.668, 15.518, 27.012]]}, "notes_on_the_results": {"known_limit": "There is no Hubbard U, and no spin unless the metal is a magnet, so the oxide's metal ions at the cut face may be poorly described. "}, "run_times": ["search of a film's placings with PET-MAD (107 atoms): 111 s on 16 vCPUs (AMD EPYC).", "r²SCAN+rVV10 relaxation of a slab, 5 runs (32 to 107 atoms): 59 to 583 s each on 16 vCPUs (AMD EPYC, Intel Xeon)."]}